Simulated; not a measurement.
{"formula": "Bi3GaS6", "space_group": "Cmc2_1", "property": "point defect", "of": {"defect": "Ga on Bi's site", "site": ["Bi", "8b", 0.1861, 0.3959, 0.0706]}, "method": {"name": "HSE06 supercell at one k-point, with the atoms held where r²SCAN+rVV10 left them after a search in PBEsol, and corrected for its size", "program": "VASP 6.6.1, with our DFT code for the band gap and the permittivities, and pydefect 0.10.1 for the correction"}, "notes": ["Charges from +4 to −2 were calculated, in a supercell of 60 atoms whose images lie 10.9 Å apart. There, at one mean-value k-point, away from Γ, VASP relaxed 23 defect structures with PBEsol, and then, with r²SCAN+rVV10, the best at each charge that the defect held. A relaxation stops, often at its first step in the second functional, once it is predicted to gain under 4 meV more in the first or 8 meV in the second, and that gain is counted. One that runs out of steps may have up to 50 meV left. The size correction (after Kumagai and Oba) uses a static permittivity of 40 to 90 by axis. Of two sites it is on the one that is lowest at a charge of −2, by 0.37 eV in PBEsol. Its other charges were started only there, and on another site its levels may differ.", "This Ga has no valence electron left to give once the defect's charge is 0, so at +2 and +4 the further holes are on the host's atoms. Only the nearest neighbours are listed, so longer bonds may be left out.", "The remaining notes are on the crystal's structure and ground state.", "Without spin–orbit coupling, the gap in r²SCAN+rVV10 of a compound of Pb, Bi or Po can be far wider than the real one, as it is in PbTe and Bi₂Te₃.", "With spin–orbit coupling a gap in r²SCAN+rVV10 is usually too narrow, so it needn't be nearer the real one than the gap without."], "values": {"host_band_gap_eV": 2.14, "stable_charges": [4, 2, 0, -2], "transition_levels": [{"charges": "+4/+2", "above_valence_band_eV": 0.69, "below_conduction_band_eV": 1.46}, {"charges": "+2/0", "above_valence_band_eV": 1.58, "below_conduction_band_eV": 0.56}, {"charges": "0/-2", "above_valence_band_eV": 1.78, "below_conduction_band_eV": 0.36}]}, "structure": {"cell": {"a": 10.984, "b": 13.597, "c": 6.538}, "sites": [["Bi", "4a", 0, 0.1019, 0], ["Bi", "8b", 0.1861, 0.3959, 0.0706], ["Ga", "4a", 0, 0.3022, 0.6146], ["S", "4a", 0, 0.2798, 0.2744], ["S", "4a", 0, 0.4553, 0.7572], ["S", "8b", 0.1608, 0.028, 0.2877], ["S", "8b", 0.1639, 0.2353, 0.7826]], "relaxed_in": "r²SCAN+rVV10", "starting_structure": "a calculated one from the Alexandria database"}, "ground_state": {"method": "r²SCAN+rVV10", "program": "our DFT code", "energy_above_hull_meV_per_atom": 34, "magnetic_order": "none"}, "notes_on_the_results": {"notes": ["VASP then ran HSE06 on seven of the defect's structures and on the perfect cell, with the atoms held. Those are the states that were stable in r²SCAN or might become so, and the hybrid hasn't tested any other charge. The valence-band top is the perfect cell's highest level, moved by r²SCAN's step from its k-point to the true top, and the gap of 2.1 eV is HSE06's by our DFT code. These values leave out spin–orbit coupling, which narrows the ground state's gap by 0.51 eV.", "As the Fermi level rises through the gap, the defect's charge goes from +4 to +2, then 0, then −2. (+4/+2) lies 0.69 eV above the valence-band top and 1.46 eV below the conduction-band bottom. It takes more than one electron at once (negative U), and there the charge +3 lies 0.28 eV higher. (+2/0) lies 1.58 eV above the valence-band top and 0.56 eV below the conduction-band bottom. It takes more than one electron at once (negative U), and there the charge +1 lies 0.56 eV higher by a hydrogen-like estimate. (0/−2) lies 1.78 eV above the valence-band top and 0.36 eV below the conduction-band bottom. It takes more than one electron at once (negative U), and there the charge −1 lies 0.18 eV higher.", "Counting from the valence-band top, the study from r²SCAN+rVV10's energies, in the same gap, has (+4/+2) at 0.58 eV; (+2/0) at 1.43 eV; (0/−2) at 1.80 eV.", "At a charge of −2, it has 7 S at 2.71 to 3.20 Å, where Bi had 7 S at 2.71 to 3.12 Å. At a charge of 0, it has 5 S at 2.30 to 2.65 Å, where Bi had 7 S at 2.71 to 3.12 Å (of which 2 S are now 3.63 to 3.90 Å away), and lies 0.7 Å off the site. At a charge of +2, it has 4 S at 2.25 to 2.32 Å, where Bi had 7 S at 2.71 to 3.12 Å (of which 3 S are now 3.36 to 3.93 Å away), and lies 1.0 Å off the site, and one S atom has moved 1.7 Å towards the defect's site, and two S have formed a bond of 2.06 Å. At a charge of +4, it has 4 S at 2.28 to 2.36 Å, where Bi had 7 S at 2.71 to 3.12 Å (of which 3 S are now 3.32 to 3.48 Å away), and lies 1.2 Å off the site, and one S atom has moved 2.1 Å towards the defect's site, and two S have formed a bond of 2.05 Å."], "on_the_method": {"known_error": "This sort of defect wasn't checked systematically, but donors' levels deeper than 0.1 eV were 0.3 eV from measured ones on average, and anion vacancies' 0.5 eV."}}, "run_times": {"this_property": ["Our DFT code, r²SCAN single point, 2 runs (20 atoms): 16 s (24 k-points) and 53 s (90 k-points) on 4 vCPUs (AMD EPYC).", "Our DFT code, r²SCAN single point with band energies, 2 runs (20 atoms, 24 k-points): 20 s (bands at 36 k-points) and 21 s (bands at 50 k-points) on 16 vCPUs (AMD EPYC).", "Our DFT code, r²SCAN single point with band energies (20 atoms, 24 k-points, bands at 7 k-points): 23 s on 4 vCPUs (AMD EPYC).", "Our DFT code, HSE06 single point with band energies (20 atoms, 36 k-points, bands at 6 k-points): 2.6 min on 32 vCPUs (Intel Xeon).", "Our DFT code, r²SCAN single point with band energies (20 atoms, 54 k-points, bands at 4 k-points): 37 s on 4 vCPUs (Intel Xeon).", "Our DFT code, r²SCAN DFPT Γ-point phonons, permittivity and Born charges with their ground state (20 atoms, 36 k-points, further k-points of its own for the field's response): 2.5 min on 16 vCPUs (Intel Xeon).", "Our DFT code, r²SCAN DFPT Γ-point phonons with their ground state (20 atoms, 120 k-points): 8.0 min on 16 vCPUs (Intel Xeon).", "pydefect, finite-size charge corrections, 31 runs: 1 to 3 s each on 4 vCPUs, summing to 61 s.", "Its runs, timed or not, include those on the perfect crystal, and the semilocal search for the defect's structures."]}}